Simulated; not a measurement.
{"formula": "FeGe(OH)6", "space_group": "P-1", "property": "the elastic constants, and the bulk, shear and Young's moduli", "method": {"name": "small strains, starting from the crystal as relaxed in PBE", "program": "our DFT code", "run_in": "PBE", "as_run": ["Our DFT code strained the relaxed crystal, in PBE."], "by_quantity": ["elastic constant C₁₁, elastic constant C₁₂, elastic constant C₁₃, elastic constant C₃₃, elastic constant C₄₄, elastic constant C₆₆: PBE; in the model cell's axes, which needn't be the real crystal's"], "in_general": "The cell is strained slightly along each independent direction, its atoms are relaxed, and the elastic constants are read from the stresses, in the ground state's own method and magnetic order. The moduli are Hill's means for a dense polycrystal at 0 K. They say how a perfect crystal gives at first, and nothing of when it yields or breaks. Our DFT code, VASP or ABINIT gives the forces and stresses, and our own scripts fit the constants to them. Outside our DFT code they also relax the atoms, and they correct VASP's stress for its cutoff.", "caveats": ["The real crystal is in P4₂/n, with its H disordered. This is an ordered model of it."]}, "notes": ["Our DFT code strained the relaxed crystal, in PBE."], "structure": {"cell": {"a": 7.526, "b": 7.605, "c": 7.63, "alpha": 90.17, "beta": 90.27, "gamma": 90.26}, "sites": [["Fe", "1a", 0, 0, 0], ["Fe", "1e", 0.5, 0.5, 0], ["Fe", "1f", 0.5, 0, 0.5], ["Fe", "1g", 0, 0.5, 0.5], ["Ge", "1b", 0, 0, 0.5], ["Ge", "1c", 0, 0.5, 0], ["Ge", "1d", 0.5, 0, 0], ["Ge", "1h", 0.5, 0.5, 0.5], ["O", "2i", 0.0586, 0.4272, 0.7662], ["O", "2i", 0.0724, 0.0744, 0.7317], ["O", "2i", 0.0845, 0.7355, 0.9405], ["O", "2i", 0.0865, 0.7653, 0.5518], ["O", "2i", 0.2339, 0.0672, 0.4194], ["O", "2i", 0.237, 0.4337, 0.0758], ["O", "2i", 0.2635, 0.0804, 0.0621], ["O", "2i", 0.2656, 0.4228, 0.4285], ["O", "2i", 0.4137, 0.5526, 0.7338], ["O", "2i", 0.4172, 0.9438, 0.7641], ["O", "2i", 0.4296, 0.7675, 0.072], ["O", "2i", 0.4379, 0.7352, 0.4307], ["H", "2i", 0.0647, 0.2955, 0.7589], ["H", "2i", 0.095, 0.7386, 0.8114], ["H", "2i", 0.198, 0.0351, 0.7413], ["H", "2i", 0.2107, 0.7621, 0.5088], ["H", "2i", 0.2388, 0.0596, 0.2889], ["H", "2i", 0.2405, 0.4388, 0.207], ["H", "2i", 0.2599, 0.2122, 0.0582], ["H", "2i", 0.2612, 0.292, 0.4366], ["H", "2i", 0.2898, 0.5085, 0.7357], ["H", "2i", 0.3021, 0.7578, 0.0363], ["H", "2i", 0.4045, 0.8144, 0.7606], ["H", "2i", 0.4349, 0.7384, 0.3004]], "relaxed_in": "PBE", "starting_structure": "one from the Crystallography Open Database (Ross et al., American Mineralogist, 1988), to which we added H by geometry"}, "values": {"bulk_modulus_in_GPa": 75, "shear_modulus_in_GPa": 47, "Young's_modulus_in_GPa": 116}, "notes_on_the_results": {"notes": ["Elastic constants in GPa (atoms relaxed under strains of about 1%, x along a and y in the plane of a and b): C₁₁ = 145, C₁₂ = 35.9, C₁₃ = 37.9, C₂₂ = 162, C₂₃ = 33.2, C₃₃ = 153, C₄₄ = 37.3, C₅₅ = 43.0, C₆₆ = 39.6, C₁₄ = −0.2, C₁₅ = −1.9, C₁₆ = −2.3, C₂₄ = 3.0, C₂₅ = 0.8, C₂₆ = 0.7, C₃₄ = −1.1, C₃₅ = 0.2, C₃₆ = 3.4, C₄₅ = 0.6, C₄₆ = 0.1, C₅₆ = −0.2.", "A polycrystal, by Hill's mean: bulk modulus 74.9 GPa, shear modulus 46.5 GPa, Young's modulus 116 GPa, Poisson's ratio 0.24."]}, "run_times": {"this_calculation": ["Our DFT code, PBE relaxation in a fixed cell for the elastic constants, 13 runs (56 atoms, 6×6×6 k-mesh, spin-polarised): from 6.2 min (1 step) to 29 min (6 steps) on 16 vCPUs, summing to 3.5 h."]}}